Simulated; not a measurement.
{"formula": "C30H44P2PtS2", "space_group": "P-1", "property": "electric field gradients and quadrupole couplings", "method": {"name": "r²SCAN+rVV10", "program": "dft", "known_error": "In our tests on 74 crystals, 83 quadrupole couplings of various elements lay typically 10% from the measured ones, and within 25% four times in five, though small ones can be far off."}, "notes": ["The gradients are for atoms at rest. Vzz is the tensor's principal value of largest size. A coupling is the size of eQVzz/h, for the isotope's tabulated quadrupole moment Q (Stone, IAEA, INDC(NDS)-0833, 2021). A site's number counts its element's sites in the structure's order.", "Spin–orbit coupling is left out, which can move the gradients at and beside Pt. In our tests it moved some heavy elements' by next to nothing, and Bi's in Bi₂Se₃ by over half.", "Our tests had no ²H. Where water or a CH₃, NH₃ or NH₄ group turns, a measured coupling is an average, and can be far smaller.", "The remaining notes are on the crystal's structure and ground state.", "In a crystal of molecules, the gap in r²SCAN+rVV10 was typically 35 to 45% narrower than by G₀W₀ in our tests."], "caution": "Some of these results are doubtful; see the notes after them.", "structure": {"cell": {"a": 8.609, "b": 9.237, "c": 11.064, "alpha": 97, "beta": 103.17, "gamma": 116.78}, "sites": [["Pt", "1a", 0, 0, 0], ["C", "2i", 0.1283, 0.2949, 0.2881], ["C", "2i", 0.1505, 0.1863, 0.3761], ["C", "2i", 0.1707, 0.4285, 0.0752], ["C", "2i", 0.1902, 0.0449, 0.9142], ["C", "2i", 0.2029, 0.7011, 0.5391], ["C", "2i", 0.2437, 0.4597, 0.9625], ["C", "2i", 0.2627, 0.8521, 0.2108], ["C", "2i", 0.2936, 0.8159, 0.3306], ["C", "2i", 0.3061, 0.0696, 0.8601], ["C", "2i", 0.3937, 0.8917, 0.149], ["C", "2i", 0.4051, 0.1291, 0.6721], ["C", "2i", 0.4251, 0.3142, 0.1949], ["C", "2i", 0.4379, 0.1016, 0.7953], ["C", "2i", 0.4389, 0.5103, 0.7188], ["C", "2i", 0.4632, 0.8298, 0.3895], ["P", "2i", 0.185, 0.2616, 0.1417], ["H", "2i", 0.0145, 0.7334, 0.7449], ["H", "2i", 0.0243, 0.39, 0.0467], ["H", "2i", 0.0679, 0.0535, 0.3254], ["H", "2i", 0.0919, 0.6503, 0.5803], ["H", "2i", 0.1065, 0.2051, 0.459], ["H", "2i", 0.1346, 0.8486, 0.1647], ["H", "2i", 0.1897, 0.3436, 0.8891], ["H", "2i", 0.2076, 0.5443, 0.9178], ["H", "2i", 0.2135, 0.429, 0.3369], ["H", "2i", 0.24, 0.6053, 0.5152], ["H", "2i", 0.2413, 0.5433, 0.1533], ["H", "2i", 0.2743, 0.119, 0.6249], ["H", "2i", 0.2935, 0.2168, 0.4123], ["H", "2i", 0.2991, 0.4901, 0.6951], ["H", "2i", 0.3198, 0.8124, 0.6092], ["H", "2i", 0.3658, 0.9186, 0.0561], ["H", "2i", 0.3931, 0.5194, 0.9951], ["H", "2i", 0.4273, 0.2166, 0.2413], ["H", "2i", 0.4416, 0.4142, 0.7661], ["H", "2i", 0.4576, 0.2915, 0.1071], ["H", "2i", 0.467, 0.4886, 0.6288], ["H", "2i", 0.4942, 0.8099, 0.4843], ["S", "2i", 0.1137, 0.7516, 0.3969]], "relaxed_in": "r²SCAN+rVV10", "starting_structure": "a measured one from the Crystallography Open Database"}, "values": {"sites": {"Pt": {"Vzz_1e21_V_per_m2": null}, "C1": {"Vzz_1e21_V_per_m2": -0.57, "asymmetry": 0.86}, "C2": {"Vzz_1e21_V_per_m2": 0.97, "asymmetry": 0.57}, "C3": {"Vzz_1e21_V_per_m2": 0.69, "asymmetry": 0.79}, "C4": {"Vzz_1e21_V_per_m2": -3.85, "asymmetry": 0.14}, "C5": {"Vzz_1e21_V_per_m2": 2.48, "asymmetry": 0.14}, "C6": {"Vzz_1e21_V_per_m2": 0.99, "asymmetry": 0.34}, "C7": {"Vzz_1e21_V_per_m2": 2.42, "asymmetry": 0.26}, "C8": {"Vzz_1e21_V_per_m2": -2.52, "asymmetry": 0.29}, "C9": {"Vzz_1e21_V_per_m2": -1.87, "asymmetry": 0.38}, "C10": {"Vzz_1e21_V_per_m2": 2.95, "asymmetry": 0.15}, "C11": {"Vzz_1e21_V_per_m2": 2.67, "asymmetry": 0.1}, "C12": {"Vzz_1e21_V_per_m2": 0.85, "asymmetry": 0.72}, "C13": {"Vzz_1e21_V_per_m2": 2.1, "asymmetry": 0.66}, "C14": {"Vzz_1e21_V_per_m2": 0.81, "asymmetry": 0.53}, "C15": {"Vzz_1e21_V_per_m2": 2.18, "asymmetry": 0.22}, "P": {"Vzz_1e21_V_per_m2": -5.54, "asymmetry": 0.09}, "H1": {"Vzz_1e21_V_per_m2": 2.74, "asymmetry": 0.04, "isotope": "2H", "quadrupole_coupling_size_MHz": 0.189, "highest_NQR_line_MHz": 0.144}, "H2": {"Vzz_1e21_V_per_m2": 2.73, "asymmetry": 0.03, "isotope": "2H", "quadrupole_coupling_size_MHz": 0.189, "highest_NQR_line_MHz": 0.143}, "H3": {"Vzz_1e21_V_per_m2": 2.77, "asymmetry": 0.02, "isotope": "2H", "quadrupole_coupling_size_MHz": 0.192, "highest_NQR_line_MHz": 0.145}, "H4": {"Vzz_1e21_V_per_m2": 2.82, "asymmetry": 0.04, "isotope": "2H", "quadrupole_coupling_size_MHz": 0.195, "highest_NQR_line_MHz": 0.148}, "H5": {"Vzz_1e21_V_per_m2": 2.79, "asymmetry": 0.04, "isotope": "2H", "quadrupole_coupling_size_MHz": 0.193, "highest_NQR_line_MHz": 0.146}, "H6": {"Vzz_1e21_V_per_m2": 2.76, "asymmetry": 0.07, "isotope": "2H", "quadrupole_coupling_size_MHz": 0.191, "highest_NQR_line_MHz": 0.146}, "H7": {"Vzz_1e21_V_per_m2": 2.76, "asymmetry": 0.04, "isotope": "2H", "quadrupole_coupling_size_MHz": 0.191, "highest_NQR_line_MHz": 0.145}, "H8": {"Vzz_1e21_V_per_m2": 2.81, "asymmetry": 0.04, "isotope": "2H", "quadrupole_coupling_size_MHz": 0.194, "highest_NQR_line_MHz": 0.148}, "H9": {"Vzz_1e21_V_per_m2": 2.74, "asymmetry": 0.03, "isotope": "2H", "quadrupole_coupling_size_MHz": 0.189, "highest_NQR_line_MHz": 0.143}, "H10": {"Vzz_1e21_V_per_m2": 2.8, "asymmetry": 0.02, "isotope": "2H", "quadrupole_coupling_size_MHz": 0.194, "highest_NQR_line_MHz": 0.146}, "H11": {"Vzz_1e21_V_per_m2": 2.71, "asymmetry": 0.03, "isotope": "2H", "quadrupole_coupling_size_MHz": 0.187, "highest_NQR_line_MHz": 0.142}, "H12": {"Vzz_1e21_V_per_m2": 2.88, "asymmetry": 0.06, "isotope": "2H", "quadrupole_coupling_size_MHz": 0.199, "highest_NQR_line_MHz": 0.152}, "H13": {"Vzz_1e21_V_per_m2": 2.87, "asymmetry": 0.04, "isotope": "2H", "quadrupole_coupling_size_MHz": 0.198, "highest_NQR_line_MHz": 0.15}, "H14": {"Vzz_1e21_V_per_m2": 2.77, "asymmetry": 0.02, "isotope": "2H", "quadrupole_coupling_size_MHz": 0.192, "highest_NQR_line_MHz": 0.145}, "H15": {"Vzz_1e21_V_per_m2": 2.74, "asymmetry": 0.02, "isotope": "2H", "quadrupole_coupling_size_MHz": 0.189, "highest_NQR_line_MHz": 0.143}, "H16": {"Vzz_1e21_V_per_m2": 2.77, "asymmetry": 0.06, "isotope": "2H", "quadrupole_coupling_size_MHz": 0.191, "highest_NQR_line_MHz": 0.146}, "H17": {"Vzz_1e21_V_per_m2": 2.83, "asymmetry": 0.04, "isotope": "2H", "quadrupole_coupling_size_MHz": 0.196, "highest_NQR_line_MHz": 0.149}, "H18": {"Vzz_1e21_V_per_m2": 2.73, "asymmetry": 0.03, "isotope": "2H", "quadrupole_coupling_size_MHz": 0.189, "highest_NQR_line_MHz": 0.143}, "H19": {"Vzz_1e21_V_per_m2": 2.79, "asymmetry": 0.03, "isotope": "2H", "quadrupole_coupling_size_MHz": 0.193, "highest_NQR_line_MHz": 0.146}, "H20": {"Vzz_1e21_V_per_m2": 2.71, "asymmetry": 0.02, "isotope": "2H", "quadrupole_coupling_size_MHz": 0.187, "highest_NQR_line_MHz": 0.142}, "H21": {"Vzz_1e21_V_per_m2": 2.81, "asymmetry": 0.03, "isotope": "2H", "quadrupole_coupling_size_MHz": 0.194, "highest_NQR_line_MHz": 0.147}, "H22": {"Vzz_1e21_V_per_m2": 2.95, "asymmetry": 0.09, "isotope": "2H", "quadrupole_coupling_size_MHz": 0.204, "highest_NQR_line_MHz": 0.158}, "S": {"Vzz_1e21_V_per_m2": -23.5, "asymmetry": 0.76, "Vzz_axis": "at 89° to its shortest bond (to C)", "isotope": "33S", "quadrupole_coupling_size_MHz": 39.5, "highest_NQR_line_MHz": 21.6}}}, "ground_state": {"method": "r²SCAN+rVV10", "program": "dft", "energy_above_hull_meV_per_atom": 147, "magnetic_order": "none"}, "notes_on_the_results": {"notes": ["In 10²¹ V/m², Vzz comes out as +61.7 (asymmetry 0.62) at Pt. That isn't given as a value, since it's what is left of large parts that cancel, on which our codes have disagreed.", "By Löwdin's projections, S's p orbital along the axis of Vzz holds 1.83 electrons, and the two across it 1.15 each on average. These counts move charge from anions to cations, so they compare only between sites with like neighbours, and to about 0.03 electron. In our tests such counts followed large changes of a gradient, but not always those of about 10%.", "Where the asymmetry is near 1, Vzz's sign and axis say little.", "The remaining notes are on the crystal's structure and ground state.", "Its volume ends 5% smaller than in the measured structure from which it began. The calculation leaves out thermal and zero-point expansion.", "The crystal's relaxation began in space group P1 with 79 atoms in the primitive cell, and ended within 0.03 Å of the higher symmetry of space group P-1."]}, "run_times": {"this_property": ["r²SCAN+rVV10 single point with electric field gradients (79 atoms, 60 k-points): 71 s on 16 vCPUs (Intel Xeon).", "r²SCAN+rVV10 single point (79 atoms, 60 k-points): 96 s on 16 vCPUs (Intel Xeon).", "Together these used 45 vCPU-minutes."]}}